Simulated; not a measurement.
{"formula": "MgFe4(PO4)4", "space_group": "P-1", "property": "orbital make-up of the electronic states", "method": {"name": "r²SCAN+U (U = 2.5 eV on Fe), with Löwdin's projections of the states", "program": "our DFT code", "known_error": "In our tests on eleven compounds of Cr to Ni, VASP's U, which acts on other orbitals than our DFT code's, gave the d states 1 to 9 points more of the valence edge, in one made the lowest empty state another band's, and moved the d states' centre up by up to 0.4 eV and the anion's p down by up to 0.6 in the five where those were compared, while another choice of orbitals often changes a share by 10 to 60% of itself."}, "notes": ["Our DFT code projects the states on free atoms' orbitals, made orthogonal by Löwdin's method, and our own script averages over energy, so counts and shares are approximate.", "A shell's centre is the mean energy of the middle 80% of its filled states, over all its element's atoms, and its marks are the means around their 10% and 90% points. Its count includes its share of the bonds, so a formally empty shell has one too.", "What a shell has below the lowest energy that is counted, as in the 2s bands of N, O and F, is left out, so its count can be short.", "Energies are from the valence-band top, and states are counted down to −12 eV. A shell may have gaps between its marks, so its centre is a mean and needn't be a level. Weight in a distant band can pull a mark far out, and the centre too.", "The U lowers the filled states of the shell that it acts on and raises the empty ones, so these figures depend on its size.", "The shares of the highest filled and the lowest empty state are means over any states that are degenerate with them. Those within 0.3 eV can differ, since a flatter band nearby can outweigh that state.", "The rest of the states lies in shells that aren't named, such as most elements' outer s, or in no orbital, as between the atoms. Most metals' empty p shells aren't projected on, so their neighbours' counts and shares take in part of that weight.", "The remaining notes are on the crystal's structure and ground state.", "In our tests on oxides, the gap in r²SCAN with a U missed measured ones by 0.5 eV on average, and was about as often too wide as too narrow.", "r²SCAN+U can choose the wrong magnetic order, or give one to a crystal that really has none."], "caution": "The crystal's structure or ground state is in some doubt; see the notes after the results.", "values": {"filled_shells": {"Fe 3d": {"electrons_per_atom": 5.9, "centre_eV": -5.08, "lower_mark_eV": -8.6, "upper_mark_eV": -1.2}, "P 3p": {"electrons_per_atom": 1.0, "centre_eV": -6.66, "lower_mark_eV": -8.3, "upper_mark_eV": -4.1}, "O 2p": {"electrons_per_atom": 5.1, "centre_eV": -4.48, "lower_mark_eV": -8.1, "upper_mark_eV": -2.1}}, "shares_within_0.3_eV_of_the_valence_band_top_percent": {"Fe 3d": 92, "O 2p": 7, "the rest": 1}, "shares_within_0.3_eV_of_the_conduction_band_bottom_percent": {"Fe 3d": 86, "O 2p": 11, "P 3p": 1, "the rest": 2}, "shares_of_the_highest_filled_state_percent": {"Fe 3d": 90, "O 2p": 8, "the rest": 1}, "shares_of_the_lowest_empty_state_percent": {"Fe 3d": 87, "O 2p": 10, "P 3p": 1, "the rest": 2}}, "structure": {"cell": {"a": 5.285, "b": 7.74, "c": 8.659, "alpha": 85.93, "beta": 86.26, "gamma": 73.47}, "sites": [["Mg", "1a", 0, 0, 0], ["Fe", "2i", 0.0452, 0.2072, 0.4769], ["Fe", "2i", 0.4321, 0.3118, 0.9763], ["P", "2i", 0.1055, 0.695, 0.1832], ["P", "2i", 0.3622, 0.8115, 0.6885], ["O", "2i", -0.0095, 0.3475, 0.6522], ["O", "2i", 0.127, 0.2375, 0.9278], ["O", "2i", 0.1889, 0.969, 0.5851], ["O", "2i", 0.2341, 0.8516, 0.1713], ["O", "2i", 0.2448, 0.6592, 0.6512], ["O", "2i", 0.3145, 0.5329, 0.1169], ["O", "2i", 0.3172, 0.8531, 0.86], ["O", "2i", 0.3456, 0.2246, 0.3574]], "relaxed_in": "r²SCAN+U (U = 2.5 eV on Fe)", "starting_structure": "a calculated one from the Alexandria database"}, "ground_state": {"method": "r²SCAN+U", "program": "our DFT code", "energy_above_hull_meV_per_atom": 85, "magnetic_order": "antiferromagnetic"}, "notes_on_the_results": {"notes": ["The remaining notes are on the crystal's structure and ground state.", "The electrons with a U may settle in several states, and this is the lowest that a search found in this cell."]}, "run_times": {"this_property": ["Our DFT code, r²SCAN+U single point with density of states (50 atoms, 36 k-points, 392-point k-mesh for the density of states, spin-polarised): 6.5 min on 16 vCPUs (AMD EPYC)."]}}